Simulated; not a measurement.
{"material": "amorphous Si₁₁Te₈₉", "family": "selector and phase-change alloys", "design": {"base": "Te", "second": "Si", "second_percent": 11, "third": null, "third_percent": 0, "fourth": null, "fourth_percent": 0}, "nominal_atomic_percent": {"Si": 11.0, "Te": 89.0}, "method": "One cell of this glass, which learned potentials quenched from the melt and DFT then relaxed. One cell's values scatter about the glass's. The melts were cooled under a load, which was chosen to bring six trial glasses near their measured densities. So fast a quench leaves more disorder than a real glass has, and the composition may really crystallise or unmix. VASP then calculated the cells in r²SCAN+rVV10 at one k-point, without spin. A learned potential proposes how the ions follow a strain or a field, and directions in which it slides are pinned. That can leave one cell's modulus a fifth too high. The moduli are Voigt's averages, an upper bound. Neighbours are counted within 0.4 Å of the sum of their covalent radii but not across four-membered rings, and their means are over the atoms. The mean bond length averages each kind of bond's median. The formation energy is from the elements' crystals and molecules, with no correction. The electrons' responses are plain r²SCAN's. The spectrum is of independent electrons on a finer mesh, with the empty bands raised by HSE06's shift. Tauc's line is fitted where α is 100,000 to 400,000 per cm. The index is at 1550 nm, from that spectrum alone. The index leaves out the defects' absorption, below the Tauc gap or under 0.25 eV in r²SCAN. A nearly gapless cell's index can be a fifth from the others'.", "check_against_measurements": {"summary": "Against measurements on chalcogenide films and glasses, this method's mean error, and its root-mean-square error in a change, were: density 3% low and 4% (32 cases, and 1 with no value); Young's modulus 14% low and 20% (32 cases); index 7% high and 11% (18 cases); dielectric constant κ 4% high and 24% (8 cases, and 2 with no value); Tauc gap 22% low and 29% (27 cases). Over amorphous materials of all sorts, they were 1% high and 2% for 50 bond lengths, and 1% high and 13% for 53 coordination numbers. Between like materials the Tauc gap did no better than predicting no change. There were too few cases to judge dielectric constant κ. No formation energy or thermal conductivity was compared.", "properties": {"density": {"bar": "met", "least_change_taken_as_resolved": "10%"}, "Young's modulus": {"bar": "missed, with an error in a change of 20%, against a bar of 13% and 44% for predicting no change", "least_change_taken_as_resolved": "22%"}, "refractive index": {"bar": "missed, with an error in a change of 11%, against a bar of 3.5% and 22% for predicting no change", "least_change_taken_as_resolved": "13%"}, "mean bond length": {"bar": "missed, with an error in a change of 2.7% among films, against a bar of 2% and 22% for predicting no change", "least_change_taken_as_resolved": "4%"}, "mean coordination number": {"bar": "missed, with an error in a change of 13% (15% among films), against a bar of 10% and 69% for predicting no change", "least_change_taken_as_resolved": "17%"}}, "failed": {"Tauc gap, between like materials": "an error in a change of 29%, against a bar of 9% and 24% for predicting no change"}}, "atoms_in_the_cell": {"Si": 11, "Te": 89}, "density_g_per_cm3": 5.327, "youngs_modulus_gpa": 18.483, "mean_coordination": 2.36, "mean_bond_length_angstrom": 2.737, "formation_energy_ev_per_atom": 0.095, "refractive_index": 4.349, "tauc_gap_ev": 0.587, "bulk_modulus_gpa": 14.894, "shear_modulus_gpa": 7.146, "hse06_gap_between_levels_at_gamma_ev": 0.351, "failures": ["It gave no response to a field. Its gap in r²SCAN is under 0.25 eV, which is too narrow for a finite field."], "structure_from_the_learned_potential": {"cubic_cell_side_angstrom": 15.15, "positions_angstrom": {"Si": [[9.758, 8.863, 13.151], [9.981, 0.484, 12.01], [7.749, 9.396, 14.195], [13.327, 8.788, 4.651], [10.448, 6.848, 14.258], [13.186, 9.015, 13.442], [2.653, 0.939, 0.909], [9.243, 5.589, 0.692], [10.494, 8.0, 6.752], [2.229, 12.588, 0.958], [13.463, 10.159, 6.564]], "Te": [[8.937, 9.336, 1.292], [13.411, 3.035, 8.541], [2.495, 13.44, 11.996], [2.678, 9.972, 4.217], [6.697, 12.591, 2.62], [7.822, 14.63, 12.728], [7.462, 11.239, 10.191], [11.175, 13.778, 10.753], [6.485, 7.27, 13.736], [7.961, 13.921, 9.845], [9.298, 4.366, 4.109], [7.568, 1.701, 6.753], [6.24, 1.299, 2.617], [10.878, 2.553, 5.513], [5.239, 4.929, 7.24], [4.772, 1.501, 6.67], [14.263, 9.998, 2.657], [12.997, 5.437, 11.603], [12.98, 2.173, 11.153], [3.342, 1.598, 9.652], [13.619, 12.575, 5.797], [0.376, 0.818, 15.011], [3.939, 6.832, 1.452], [6.831, 2.114, 10.149], [10.435, 4.967, 12.552], [4.774, 13.868, 6.138], [4.324, 13.91, 9.925], [12.831, 0.552, 7.357], [6.434, 4.888, 10.366], [2.798, 3.875, 3.769], [3.926, 10.617, 6.686], [3.276, 10.291, 1.104], [4.672, 11.024, 9.849], [0.842, 4.807, 9.45], [0.005, 7.144, 5.167], [9.567, 8.21, 10.73], [11.014, 7.913, 4.273], [4.335, 7.745, 7.372], [6.686, 8.054, 11.043], [7.973, 8.078, 7.06], [9.376, 13.329, 7.074], [14.56, 1.066, 5.211], [13.718, 11.514, 10.836], [7.63, 6.994, 2.082], [13.836, 14.562, 11.215], [1.782, 4.392, 6.611], [1.402, 13.202, 3.223], [9.145, 13.372, 1.265], [1.063, 4.133, 13.265], [2.083, 13.45, 7.072], [13.1, 0.454, 2.392], [7.694, 3.934, 14.718], [4.137, 2.916, 0.414], [14.472, 4.247, 5.278], [11.133, 11.954, 4.679], [10.622, 0.368, 3.814], [8.323, 1.393, 0.75], [11.172, 5.831, 7.822], [11.374, 10.776, 13.582], [12.732, 7.278, 0.076], [11.077, 4.438, 1.958], [3.906, 10.335, 13.431], [0.275, 12.758, 14.434], [4.242, 4.484, 12.103], [6.37, 11.49, 13.892], [1.579, 1.017, 7.411], [1.483, 6.95, 13.114], [2.488, 6.882, 10.45], [11.925, 11.409, 2.025], [7.531, 11.302, 6.777], [5.389, 4.585, 4.421], [4.15, 7.502, 4.299], [4.08, 14.134, 0.234], [0.348, 9.875, 13.97], [2.416, 0.789, 3.453], [7.895, 10.594, 4.092], [0.482, 4.203, 0.867], [9.648, 2.254, 10.216], [0.334, 9.144, 7.689], [11.182, 1.599, 13.955], [1.652, 0.963, 11.877], [11.887, 14.363, 0.122], [1.18, 6.858, 1.277], [8.397, 5.211, 7.397], [5.257, 2.02, 13.093], [11.399, 9.994, 7.994], [7.535, 14.906, 4.675], [12.876, 8.173, 11.016], [0.901, 11.294, 9.44]]}}, "structure_relaxed_by_dft": {"cubic_cell_side_angstrom": 15.378, "positions_angstrom": {"Si": [[9.365, 8.722, 13.351], [10.222, 0.378, 12.238], [7.391, 9.211, 14.431], [13.738, 9.162, 4.683], [10.27, 6.793, 14.447], [12.717, 9.14, 13.608], [3.022, 1.022, 1.272], [9.132, 5.542, 0.709], [10.849, 8.17, 6.842], [2.548, 13.022, 1.152], [13.797, 10.521, 6.625]], "Te": [[8.584, 9.277, 1.306], [13.733, 2.687, 8.526], [3.154, 13.449, 12.362], [2.599, 10.437, 4.147], [6.636, 12.367, 2.475], [7.966, 14.854, 12.755], [8.609, 11.26, 10.428], [11.527, 13.948, 10.967], [6.174, 7.018, 14.176], [8.499, 14.028, 9.988], [9.399, 4.815, 4.417], [7.382, 1.927, 7.156], [6.646, 1.439, 2.973], [11.036, 3.085, 5.854], [5.382, 5.192, 7.38], [4.726, 1.625, 6.329], [14.449, 10.312, 2.569], [13.033, 5.672, 12.025], [13.099, 2.27, 11.232], [3.898, 1.334, 9.178], [14.003, 12.877, 5.637], [0.773, 0.889, 0.048], [3.535, 7.134, 1.559], [7.161, 1.904, 9.958], [10.424, 4.924, 12.731], [4.76, 13.929, 6.207], [4.942, 13.396, 9.994], [13.475, 15.294, 7.588], [6.49, 4.7, 10.61], [2.876, 4.095, 3.291], [4.703, 11.072, 5.837], [3.062, 10.528, 1.063], [5.838, 10.888, 9.64], [0.816, 4.718, 9.292], [0.371, 7.648, 5.106], [8.873, 8.079, 10.935], [11.579, 7.926, 4.414], [4.261, 7.613, 7.913], [6.091, 7.725, 11.457], [8.298, 8.248, 6.949], [9.892, 13.801, 7.079], [14.812, 1.285, 5.546], [14.386, 11.788, 11.654], [7.47, 6.88, 2.141], [14.079, 15.018, 11.752], [1.6, 4.387, 6.675], [1.751, 13.539, 3.439], [9.539, 13.579, 1.092], [0.934, 4.008, 13.4], [2.117, 13.437, 7.208], [13.353, 0.696, 3.174], [7.71, 3.759, 14.919], [4.016, 3.265, 0.732], [14.65, 5.089, 5.365], [11.365, 12.438, 4.589], [10.923, 0.685, 4.5], [8.551, 1.394, 0.769], [11.342, 6.08, 8.162], [10.781, 10.802, 13.625], [12.464, 7.487, 0.113], [10.966, 4.514, 2.06], [3.644, 10.4, 13.552], [0.807, 13.578, 14.736], [4.046, 4.388, 12.038], [6.211, 11.355, 13.79], [1.379, 0.465, 8.381], [0.741, 6.641, 12.622], [2.536, 6.882, 10.252], [11.971, 11.612, 1.893], [8.067, 11.749, 6.806], [5.272, 4.899, 4.473], [4.071, 7.816, 4.198], [4.567, 14.492, 0.612], [14.972, 10.225, 13.897], [2.361, 1.101, 3.691], [8.492, 11.004, 4.153], [0.132, 4.406, 0.768], [10.214, 2.133, 10.352], [0.434, 9.587, 7.884], [11.314, 1.454, 14.26], [2.719, 0.822, 11.933], [12.041, 14.418, 0.246], [0.775, 7.02, 1.132], [8.597, 5.476, 7.561], [4.866, 2.027, 13.39], [11.669, 10.28, 7.959], [7.383, 14.494, 4.168], [12.447, 8.24, 11.236], [1.015, 11.631, 9.736]]}}, "run_times": ["melt and quench on a learned NEP in LAMMPS, and an anneal on PET-MAD-S 1.6, 6 runs (100 atoms): 1,005 to 1,148 s each on 4 vCPUs (AMD EPYC).", "r²SCAN+rVV10 relaxation in VASP, 6 runs (100 atoms): 1,029 to 2,145 s each on 16 vCPUs (AMD EPYC, Intel Xeon).", "a step, with no result, 4 runs: 82 to 144 s each on 16 vCPUs (AMD EPYC, Intel Xeon).", "r²SCAN+rVV10 elastic constants in VASP, 6 runs (100 atoms): 1,068 to 2,485 s each on 16 vCPUs (AMD EPYC, Intel Xeon).", "HSE06 levels in VASP, 4 runs (100 atoms): 178 to 232 s each on 16 vCPUs (AMD EPYC, Intel Xeon).", "r²SCAN optical spectrum in VASP, 4 runs (100 atoms): 479 to 657 s each on 16 vCPUs (AMD EPYC, Intel Xeon)."]}